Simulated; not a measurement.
{"subject": "InSb with Be on 1.56% of the In sites (2.3×10²⁰ cm⁻³)", "series": ["Dopants on 1.56% of the In sites of InSb (2.3×10²⁰ cm⁻³)", "Be on In in InSb"], "host": {"name": "InSb", "space_group": "F-43m", "conventional_vectors_ang": {"a": [6.521, 0.0, 0.0], "b": [0.0, 6.521, 0.0], "c": [0.0, 0.0, 6.521]}, "about": "Its lattice was relaxed beforehand in our DFT code, with r²SCAN+rVV10.", "conduction_edge_at": "Γ", "valence_edge_at": "Γ"}, "cell": {"about": "One neutral dopant in a periodic cell with the undoped lattice, so the dopants form an ordered array, all of them substitutional, with no pairs, clusters or compensating defects. It doesn't show whether so much can be dissolved, or how much of it would be active in a real sample. In particular, one neutral dopant can't form a negative DX centre by taking another's electron.", "formula": "In63Sb64Be", "nearest_dopants_apart_ang": 18.4, "vectors_ang": [[0.0, 13.041, 13.041], [13.041, 0.0, 13.041], [13.041, 13.041, 0.0]]}, "structure": {"method": "r²SCAN in VASP 6.6.1 (our patched build), on a k-mesh of 3×3×3, through Γ, with our own optimiser. PBEsol first relaxed 6 starts with no symmetry in a cell of 64 atoms: the dopant on its site, with its neighbours moved out or in, with a bond broken in either of two ways, and shaken. r²SCAN then relaxed the lowest few there, each with the symmetry that it nearly had, and the best once more with no symmetry and a bond stretched. The lowest, and up to three others that might be lower at this concentration, were then relaxed in this cell. A form with less symmetry is taken only if it's lower by about 0.03 eV. In r²SCAN, a dopant whose valence differs from the replaced atom's began with a moment, and unless one is given lost it, or was lower without it. A hybrid's own relaxation, which wasn't run, might trap a carrier that this leaves free.", "site": "In site, beside 4 Sb", "point_group": "-43m", "keeps_the_site's_symmetry": true, "dopant's_move_ang": 0.0, "bonds_ang": ["Sb 2.516", "Sb 2.516", "Sb 2.516", "Sb 2.516"], "the_replaced_atom's_bonds_ang": ["Sb 2.824", "Sb 2.824", "Sb 2.824", "Sb 2.824"], "atoms_near_the_dopant_ang": ["Be 0.000 0.000 0.000", "Sb 1.453 -1.453 -1.453", "Sb -1.453 -1.453 1.453", "Sb 1.453 1.453 1.453", "Sb -1.453 1.453 -1.453"]}, "lattice_strain": {"method": "r²SCAN in VASP 6.6.1 (our patched build): the doped cell's stress, less the undoped cell's and corrected for the plane waves' cutoff and the forces left on its atoms, over the host's stiffness. This is the strain that would free the cell, to first order, averaged over the dopant's orientations. It includes the free carriers' own effect. The bands below are at the undoped lattice, and the gap's further change is the undoped host's under this strain, in r²SCAN.", "known_error": "Against measured lattices, for 17 dopants in Si, Ge, diamond, GaAs, GaSb and two oxides, the median error in the strain over the dopants' density was 0.25 Å³, or 9%, with every sign right, which passed our check. In those oxides, Nb's in SrTiO₃ was 1% too large, and Sn's in In₂O₃ 37% too small. It has no layered host.", "mean_linear_strain_percent": -0.241, "linear_strain_over_the_dopants'_density_ang3": -10.69, "gap's_further_change_eV": 0.044}, "bands": {"method": "Each method is a self-consistent run in VASP 6.6.1 (our patched build) on the structure above, with a Gaussian smearing of 0.08 eV and no spin–orbit coupling. Our own script unfolds its orbitals by projecting them on the host's Bloch states. A doped cell's band edge is where most of the weight of the host's edge state has gone, so the dopant's own states may lie in the gap beyond it. Where the dopant splits degenerate states, an edge or valley is the mean of those that fold onto one k-point of the cell. Changes are from the same cell with no dopant, and an edge's own shift is against the mean potential at the cores of the host's atoms beyond the dopant's neighbours. A share on an atom is that of the weight within all the atoms' spheres. Carriers count as free where over half of their orbital (or 35%, if that gives a whole number of them) lies on the host's few states nearest the edge, or nearly all on its nearest dozen, and the edge itself holds some. Two filled orbitals that share one such state evenly count as one. The plane waves reach 330 eV, with the PAW files Be_GW, In_d_GW and Sb_GW. The undoped host's Fermi surface for that many carriers comes from fine k-meshes of its primitive cell, in the same method, at 0 K, and gives the rigid bands' values. The unfolded band's shift and slope at 4 pairs of k-points then give the values with the dopant, and those with the same carriers in a uniform background in its place. Those points lie away from the array's Bragg planes, on HSE06's surface for the nearest of 0.5, 1, 2 or 3 carriers in the cell. An ordered array also slows an orbital just by mixing in the host's states that it folds nearby, as a random alloy wouldn't. So the slope is divided by that which the same mixture of up to 14 of the nearest would have in the rigid bands. The Fermi level and the edges keep the array's repulsion between those states, except among nearly level ones, whose mean is taken. The optical mass is ne²/ε₀ωp², with ωp unscreened, so a measured plasma edge lies lower by about √ε∞. It has no enhancement by phonons. None of these functionals has the carriers' dynamical screening, which narrows a real doped crystal's gap, and only the hybrid has part of their exchange. The absorption edge is the lowest vertical transition that the carriers don't block, whether or not it's allowed, with no excitons or band tails. The band that holds no carriers is taken to shift as its edge does. The array folds host states near the valence edge onto each other, and the dopant's self-consistent potential mixes them. The scattering potential is the root-mean-square matrix element between those that first become nearly level, about 0.18 eV from the edge and 0.42 Å⁻¹ apart, times the cell's volume. Where a second band is nearly level at the same wavevector, the mean includes the element with it too, which may be zero by symmetry. In the Born approximation the rate of scattering between them goes as its square. It isn't a mobility, and says nothing of scattering between other states. It's left out where the dopant mixes them strongly with further levels.", "known_error": "The masses missed our check against measured plasma energies: for 10 pairs of host and dopant, HSE06's median error was 32%, and the meta-GGAs' 19 to 34%. In HSE06, Mo in In₂O₃ got no mass, and counts as a miss. P in Ge was within 1%, Sn in In₂O₃ about 10% too light, C in GaAs 45% too heavy, and Nb in SrTiO₃ 65% too light. Two labs' masses for Al in ZnO themselves differ by a factor of 1.8. The rise of the absorption edge, or of the Fermi level over the valence edge, missed our check: for 10 donors in oxides and GaN, HSE06's was always above the measured one, by a median of 0.24 eV, or 82%, and the meta-GGAs' by 0.23 to 0.29 eV. It had the right order in 39 of the 41 pairs of one lab's samples that differ by over 0.05 eV. The gap's narrowing by carriers missed our check: for Si in β-Ga₂O₃ and Zn in GaAs, HSE06 gave only about 12% of that inferred from measurements, and the meta-GGAs about 5%. In our tests on F in ZnO and Al in Si, a cutoff of 620 eV with finer grids moved the meta-GGAs' change of gap, Fermi level and mass by at most 1%. For Al in 54 atoms of Si, a finer k-mesh moved HSE06's by 3%, 1% and under 1%. The array's shape matters. For 147 dopants in two shapes of cell, scaled to one concentration, r²SCAN's change of gap differed by a median of 0.012 eV (28% of it), and for one in ten by over 0.04 eV, or more than its own size. Between two shapes of cell, for 120 donors and acceptors in r²SCAN, the dopant's effect on the Fermi level differed by a median of 0.006 eV (2% of its depth), and for one in ten by over 0.04 eV (9%). Its effect on the mass differed by under 4% of the mass for nine in ten. ", "r²SCAN, a meta-GGA": {"k_mesh": "3×3×3, through Γ", "spin": "It was run without spin.", "outcome": "Each dopant gives 1 free hole to the host's valence band, or 2.3×10²⁰ cm⁻³.", "gap_change_eV": 0.015, "conduction_edge": {"shift_eV": 0.03, "weight_kept_percent": 100, "on_the_dopant_percent": 0.4}, "valence_edge": {"shift_eV": 0.015, "weight_kept_percent": 99, "on_the_dopant_percent": 0.2}, "free_holes": {"with_the_dopant": {"fermi_level_below_the_valence_edge_eV": 0.124, "fermi_level_below_the_conduction_edge_eV": 0.245, "absorption_edge's_rise_eV": 0.259, "optical_mass_in_electron_masses": 0.359, "unscreened_plasma_energy_eV": 0.93}, "undoped_in_a_uniform_background": {"gap_change_eV": 0.002, "fermi_level_below_the_valence_edge_eV": 0.127, "absorption_edge's_rise_eV": 0.249, "optical_mass_in_electron_masses": 0.355, "unscreened_plasma_energy_eV": 0.936}, "undoped_with_rigid_bands": {"fermi_level_below_the_valence_edge_eV": 0.128, "absorption_edge's_rise_eV": 0.248, "optical_mass_in_electron_masses": 0.354, "unscreened_plasma_energy_eV": 0.937, "states_at_the_fermi_level_per_eV_cm3": 2.7e+21}, "rigid_bands'_change_with_spin_orbit_coupling": {"fermi_level's_depth_eV": 0.124, "optical_mass_percent": 22}}, "band_at_the_fermi_surface": {"slope_over_the_undoped_band's": 0.99, "at_each_pair_of_k_points": [0.99, 0.99, 0.99, 0.99], "with_only_the_seven_nearest_put_down_to_the_array": 0.99, "with_the_array's_own_slowing": 0.98, "weight_kept_percent": 99, "on_the_dopant_percent": 0.2, "on_the_replaced_atom_when_undoped_percent": 0.3}, "scattering_potential_for_holes_eV_ang3": 20.0}, "TASK, a meta-GGA made for band gaps": {"k_mesh": "3×3×3, through Γ", "spin": "It was run without spin.", "outcome": "Each dopant gives 1 free hole to the host's valence band, or 2.3×10²⁰ cm⁻³.", "gap_change_eV": 0.015, "conduction_edge": {"shift_eV": 0.032, "weight_kept_percent": 100, "on_the_dopant_percent": 0.5}, "valence_edge": {"shift_eV": 0.017, "weight_kept_percent": 99, "on_the_dopant_percent": 0.1}, "free_holes": {"with_the_dopant": {"fermi_level_below_the_valence_edge_eV": 0.131, "absorption_edge's_rise_eV": 0.265, "optical_mass_in_electron_masses": 0.348, "unscreened_plasma_energy_eV": 0.945}, "undoped_in_a_uniform_background": {"gap_change_eV": 0.002, "fermi_level_below_the_valence_edge_eV": 0.134, "absorption_edge's_rise_eV": 0.254, "optical_mass_in_electron_masses": 0.344, "unscreened_plasma_energy_eV": 0.951}, "undoped_with_rigid_bands": {"fermi_level_below_the_valence_edge_eV": 0.134, "absorption_edge's_rise_eV": 0.252, "optical_mass_in_electron_masses": 0.343, "unscreened_plasma_energy_eV": 0.952, "states_at_the_fermi_level_per_eV_cm3": 2.6e+21}}, "band_at_the_fermi_surface": {"slope_over_the_undoped_band's": 0.99, "at_each_pair_of_k_points": [0.99, 0.99, 0.98, 0.99], "with_only_the_seven_nearest_put_down_to_the_array": 0.99, "with_the_array's_own_slowing": 0.98, "weight_kept_percent": 99, "on_the_dopant_percent": 0.2, "on_the_replaced_atom_when_undoped_percent": 0.3}, "scattering_potential_for_holes_eV_ang3": 22.0}, "LAK, a meta-GGA made for gaps and bonding": {"k_mesh": "3×3×3, through Γ", "spin": "It was run without spin.", "outcome": "Each dopant gives 1 free hole to the host's valence band, or 2.3×10²⁰ cm⁻³.", "gap_change_eV": 0.006, "conduction_edge": {"shift_eV": 0.024, "weight_kept_percent": 100, "on_the_dopant_percent": 0.5}, "valence_edge": {"shift_eV": 0.018, "weight_kept_percent": 99, "on_the_dopant_percent": 0.2}, "free_holes": {"with_the_dopant": {"fermi_level_below_the_valence_edge_eV": 0.124, "absorption_edge's_rise_eV": 0.242, "optical_mass_in_electron_masses": 0.365, "unscreened_plasma_energy_eV": 0.923}, "undoped_in_a_uniform_background": {"gap_change_eV": -0.001, "fermi_level_below_the_valence_edge_eV": 0.126, "absorption_edge's_rise_eV": 0.238, "optical_mass_in_electron_masses": 0.361, "unscreened_plasma_energy_eV": 0.928}, "undoped_with_rigid_bands": {"fermi_level_below_the_valence_edge_eV": 0.126, "absorption_edge's_rise_eV": 0.239, "optical_mass_in_electron_masses": 0.361, "unscreened_plasma_energy_eV": 0.928, "states_at_the_fermi_level_per_eV_cm3": 2.8e+21}}, "band_at_the_fermi_surface": {"slope_over_the_undoped_band's": 0.99, "at_each_pair_of_k_points": [0.99, 0.99, 0.99, 0.99], "with_only_the_seven_nearest_put_down_to_the_array": 0.99, "with_the_array's_own_slowing": 0.99, "weight_kept_percent": 99, "on_the_dopant_percent": 0.2, "on_the_replaced_atom_when_undoped_percent": 0.3}, "scattering_potential_for_holes_eV_ang3": 21.0}, "no_result": {"HSE06": "It wasn't run in this cell."}}, "run_times": ["PBEsol relaxation of a doped cell in VASP, 6 runs (64 atoms): 390 to 708 s each on 8 vCPUs (AMD EPYC).", "r²SCAN relaxation of a doped cell in VASP, 3 runs (64 to 128 atoms): 564 to 3,922 s each on 32 vCPUs (AMD EPYC, Intel Xeon).", "r²SCAN bands of the doped cell in VASP (128 atoms): 4,228 s on 32 vCPUs (AMD EPYC).", "r²SCAN bands of the undoped cell in VASP (128 atoms): 4,137 s on 32 vCPUs (Intel Xeon).", "r²SCAN bands of the undoped cell with carriers in a uniform background in VASP (128 atoms): 5,134 s on 32 vCPUs (AMD EPYC).", "TASK bands of the doped cell in VASP (128 atoms): 4,712 s on 32 vCPUs (AMD EPYC).", "TASK bands of the undoped cell in VASP (128 atoms): 6,245 s on 32 vCPUs (AMD EPYC).", "TASK bands of the undoped cell with carriers in a uniform background in VASP (128 atoms): 5,034 s on 32 vCPUs (Intel Xeon).", "LAK bands of the doped cell in VASP (128 atoms): 4,504 s on 32 vCPUs (AMD EPYC).", "LAK bands of the undoped cell in VASP (128 atoms): 3,993 s on 32 vCPUs (AMD EPYC).", "LAK bands of the undoped cell with carriers in a uniform background in VASP (128 atoms): 6,050 s on 32 vCPUs (AMD EPYC).", "r²SCAN stress of the doped cell in VASP (128 atoms): 3,573 s on 32 vCPUs (AMD EPYC).", "r²SCAN stress of the undoped cell in VASP (128 atoms): 5,596 s on 32 vCPUs (AMD EPYC)."]}